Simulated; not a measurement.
{"material": "amorphous Ge₂₂Sn₁₂Te₆₆", "nominal_atomic_percent": {"Ge": 22.0, "Sn": 12.0, "Te": 66.0}, "how_its_cells_were_made": "A learned potential (a NEP) cooled 6 melts of about 100 atoms (starting temperature 1200 K) at 0.7 K/ps, under 0.3 GPa, and another, PET-MAD, annealed them. VASP, in r²SCAN+rVV10 without spin, then relaxed each glass's atoms and volume at 0 K. The melts were cooled under a load, which was chosen to bring six trial glasses near their measured densities. So fast a quench leaves more disorder than a real glass has, and the composition may really crystallise or unmix.", "remarks": ["Some of these results are doubtful; see the notes after them."], "cell": "Number 2 of 5. One cell's values scatter about the glass's.", "atoms_in_the_cell": {"Ge": 22, "Sn": 12, "Te": 66}, "structure": {"method": "A learned potential's quench, last relaxed in r²SCAN+rVV10 by our DFT code.", "cubic_cell_side_angstrom": 15.004, "positions_angstrom": {"Ge": [[12.14, 10.56, 1.46], [9.15, 10.36, 10.95], [5.47, 0.4, 10.22], [6.63, 9.34, 4.6], [0.6, 1.28, 12.64], [10.48, 9.64, 12.99], [8.38, 7.74, 7.23], [4.91, 0.24, 7.86], [12.39, 4.42, 7.18], [7.17, 7.77, 13.1], [6.28, 14.27, 13.62], [9.71, 14.14, 12.7], [2.99, 1.36, 0.21], [13.42, 4.22, 11.91], [6.43, 13.22, 5.1], [14.12, 12.35, 11.44], [0.87, 9.18, 11.05], [5.81, 3.64, 11.86], [12.91, 1.98, 4.0], [9.66, 3.49, 2.82], [0.27, 9.3, 3.61], [10.0, 10.93, 4.68]], "Sn": [[10.72, 6.39, 10.34], [13.12, 8.13, 4.98], [12.79, 0.7, 7.51], [13.01, 13.18, 4.28], [3.53, 10.11, 2.0], [11.91, 0.76, 11.21], [1.44, 11.71, 8.3], [12.4, 1.89, 0.17], [3.54, 7.82, 6.03], [10.44, 6.15, 14.62], [2.63, 14.78, 5.0], [3.02, 11.88, 12.31]], "Te": [[6.19, 11.49, 3.18], [4.87, 7.41, 14.26], [1.18, 6.27, 4.34], [11.68, 13.46, 9.17], [2.76, 1.58, 7.38], [11.01, 3.22, 12.75], [6.91, 5.39, 4.73], [14.99, 13.8, 6.42], [10.9, 2.86, 8.62], [4.79, 4.47, 14.25], [3.89, 1.68, 11.77], [2.41, 5.98, 1.74], [14.49, 11.5, 2.2], [1.12, 8.42, 1.18], [12.21, 4.06, 2.5], [0.51, 10.62, 13.21], [1.9, 13.9, 14.79], [6.72, 9.52, 11.23], [11.89, 11.54, 14.03], [2.8, 4.15, 5.6], [12.25, 10.7, 6.04], [1.33, 13.72, 10.5], [4.25, 3.54, 3.3], [10.39, 12.24, 2.48], [10.22, 9.01, 8.93], [1.88, 1.9, 2.76], [14.76, 3.49, 14.21], [11.02, 0.55, 5.12], [6.15, 9.42, 7.16], [4.55, 12.79, 6.97], [14.32, 2.99, 6.0], [4.79, 10.45, 14.45], [13.59, 5.98, 8.88], [9.11, 3.66, 5.43], [5.54, 5.11, 7.17], [0.21, 7.41, 7.07], [5.78, 0.63, 4.23], [5.87, 13.04, 11.2], [8.87, 8.76, 14.89], [8.28, 12.75, 14.42], [7.84, 1.48, 9.84], [1.98, 5.09, 10.42], [8.91, 13.03, 10.22], [4.68, 5.67, 10.35], [9.05, 8.6, 3.95], [7.14, 1.15, 6.93], [6.74, 2.62, 0.83], [5.27, 0.13, 1.2], [14.38, 2.1, 10.31], [5.03, 7.64, 3.41], [14.2, 0.35, 2.4], [7.94, 1.22, 12.8], [7.69, 5.76, 8.9], [8.77, 12.69, 6.23], [8.44, 5.61, 12.45], [2.22, 10.4, 5.01], [8.32, 5.34, 1.61], [0.83, 6.82, 12.19], [12.24, 7.83, 12.41], [2.62, 12.88, 2.24], [3.22, 9.74, 10.14], [14.08, 10.22, 9.4], [11.06, 6.0, 5.59], [12.02, 8.04, 1.94], [9.16, 1.16, 1.87], [13.53, 14.62, 13.34]]}}, "density": {"method": "The volume that VASP's r²SCAN+rVV10 gave after the learned potential's quench.", "known_error": "It was about 4% under the measured density in 32 chalcogenide glasses and films.", "g_per_cm3": 5.63}, "thermal_conductivity": {"method": "Calculated by the harmonic theory of Allen and Feldman, in r²SCAN+rVV10 without spin, by our plane-wave PAW DFT code. That relaxed the cell's atoms again at its volume, to 0.003 eV/Å, and found its force constants by perturbation theory, at 300 eV and Γ. They were interpolated to 4×4×4 wavevectors. The long-ranged forces of the Born charges are left out in this cell, where the filled and empty levels at that k-point, which may be a defect's, lie within 0.5 eV, and the levels there are smeared by 0.05 eV. A mode's diffusivity sums its couplings to the others by the heat flux, and we gave that sum's delta function a Gaussian's standard deviation of 0.28 meV, which is four spacings of the lower half of the modes. The modes have Bose–Einstein statistics, and the structure is frozen at every temperature. Anharmonicity, the long free paths of sound waves, any electrons' heat and a film's interfaces are left out.", "known_error": "It usually reads low, and it failed its check on changes. For about 35 chalcogenide glasses and films at room temperature, it gave a median of about 0.75 of the measured value, and 0.6 to 1.15 for eight in ten. Most bulk selenides read about 0.7, as did Ge₂Sb₂Te₅, the best-measured film, while one laboratory's films and two Te-rich glasses mostly read high. It followed the changes among bulk Ge–Ga–Se glasses, but among like tellurides it did worse than assuming none. Other temperatures are unchecked, and many such glasses soften or crystallise below 600 K.", "at_300_k_w_per_m_k": 0.158, "along_x_y_and_z_at_300_k_w_per_m_k": [0.158, 0.151, 0.163], "by_temperature_w_per_m_k": {"100 K": 0.149, "150 K": 0.154, "200 K": 0.156, "250 K": 0.157, "300 K": 0.158, "400 K": 0.158, "500 K": 0.158, "600 K": 0.158}}, "notes_on_the_results": {"remarks": ["1 of the 6 melts ended with crystallites or stacked layers, and is left out."]}, "run_times": ["r²SCAN+rVV10 relaxation, perturbation theory and Allen–Feldman sums in our DFT code (100 atoms): 2,615 s on 16 vCPUs (AMD EPYC)."]}